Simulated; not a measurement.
{"formula": "C12H14FeN4O6", "space_group": "P-1", "property": "orbital make-up of the electronic states", "method": {"name": "r²SCAN+rVV10, with Löwdin's projections of the states", "program": "our DFT code", "known_error": "In our tests on 61 crystals, our DFT code and VASP agreed within 0.05 eV on a centre and 1 point on a share nine times in ten, but another choice of orbitals often changes a share by 10 to 60% of itself, and typically moves a centre by 0.1 eV, or by 0.3 for an early metal's d and 0.7 for a metal's p."}, "notes": ["Our DFT code projects the states on free atoms' orbitals, made orthogonal by Löwdin's method, and our own script averages over energy, so counts and shares are approximate.", "A shell's centre is the mean energy of the middle 80% of its filled states, over all its element's atoms, and its marks are the means around their 10% and 90% points. Its count includes its share of the bonds, so a formally empty shell has one too.", "Energies are from the valence-band top, and states are counted down to −12 eV. A shell may have gaps between its marks, so its centre is a mean and needn't be a level. Weight in a distant band can pull a mark far out, and the centre too.", "The shares of the highest filled and the lowest empty state are means over any states that are degenerate with them. Those within 0.3 eV can differ, since a flatter band nearby can outweigh that state.", "The rest of the states lies in shells that aren't named, such as most elements' outer s, or in no orbital, as between the atoms. Most metals' empty p shells aren't projected on, so their neighbours' counts and shares take in part of that weight.", "The remaining notes are on the crystal's structure and ground state.", "Without a U, the gap in r²SCAN+rVV10 of a compound with moments on an open d shell can be several times too narrow.", "r²SCAN+rVV10 can choose the wrong magnetic order, or give one to a crystal that really has none."], "caution": "Some of these results are doubtful; see the notes after them.", "structure": {"cell": {"a": 5.021, "b": 6.241, "c": 12.153, "alpha": 104.09, "beta": 90.56, "gamma": 111.97}, "sites": [["Fe", "1a", 0, 0, 0], ["C", "2i", 0.0054, 0.1097, 0.7817], ["C", "2i", 0.0448, 0.1092, 0.6689], ["C", "2i", 0.1496, 0.7533, 0.1469], ["C", "2i", 0.2233, 0.8424, 0.7682], ["C", "2i", 0.2596, 0.8418, 0.6544], ["C", "2i", 0.3942, 0.6873, 0.5838], ["O", "2i", 0.172, 0.7748, 0.0448], ["O", "2i", 0.2498, 0.634, 0.1896], ["O", "2i", 0.3947, 0.2955, 0.0685], ["N", "2i", 0.0979, 0.9758, 0.8317], ["N", "2i", 0.1709, 0.9768, 0.6049], ["H", "2i", 0.0343, 0.7854, 0.3713], ["H", "2i", 0.2272, 0.5273, 0.5274], ["H", "2i", 0.3006, 0.737, 0.8088], ["H", "2i", 0.3734, 0.4461, 0.1086], ["H", "2i", 0.4627, 0.2163, 0.4706], ["H", "2i", 0.4369, 0.6799, 0.9741], ["H", "2i", 0.487, 0.373, 0.3632]], "relaxed_in": "r²SCAN+rVV10", "starting_structure": "a measured one from the Crystallography Open Database"}, "values": {"filled_shells": {"Fe 3d": {"electrons_per_atom": 6.1, "centre_eV": -3.38, "lower_mark_eV": -6.3, "upper_mark_eV": -0.4}, "C 2p": {"electrons_per_atom": 2.4, "centre_eV": -6.72, "lower_mark_eV": -10.0, "upper_mark_eV": -3.0}, "O 2p": {"electrons_per_atom": 4.8, "centre_eV": -5.49, "lower_mark_eV": -9.6, "upper_mark_eV": -2.9}, "N 2p": {"electrons_per_atom": 3.3, "centre_eV": -5.64, "lower_mark_eV": -9.8, "upper_mark_eV": -2.5}, "H 1s": {"electrons_per_atom": 0.5, "centre_eV": -7.18, "lower_mark_eV": -10.1, "upper_mark_eV": -4.8}}, "shares_within_0.3_eV_of_the_valence_band_top_percent": {"Fe 3d": 73, "C 2p": 12, "N 2p": 10, "O 2p": 3, "H 1s": 1, "the rest": 1}, "shares_within_0.3_eV_of_the_conduction_band_bottom_percent": {"N 2p": 44, "C 2p": 40, "O 2p": 9, "H 1s": 3, "Fe 3d": 1, "the rest": 4}, "shares_of_the_highest_filled_state_percent": {"Fe 3d": 74, "C 2p": 12, "N 2p": 10, "O 2p": 2, "the rest": 1}, "shares_of_the_lowest_empty_state_percent": {"N 2p": 43, "C 2p": 39, "O 2p": 9, "H 1s": 4, "the rest": 4}}, "ground_state": {"method": "r²SCAN+rVV10", "program": "our DFT code", "energy_above_hull_meV_per_atom": 184, "magnetic_order": "antiferromagnetic"}, "notes_on_the_results": {"notes": ["What a shell has below the lowest energy that is counted, as in the 2s bands of N, O and F, is left out, so its count can be short. That limit may run through a band here, so the marks and centres of C 2p and H 1s may depend on it.", "The remaining notes are on the crystal's structure and ground state.", "Its volume ends 8% smaller than in the measured structure from which it began. The calculation leaves out thermal and zero-point expansion."]}, "run_times": {"this_property": ["Our DFT code, r²SCAN+rVV10 single point with density of states (74 atoms, 60 k-points, 270-point k-mesh for the density of states, spin-polarised): 7.7 min on 16 vCPUs (Intel Xeon)."]}}